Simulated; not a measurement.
{"series": "GaN with 2 B on cation sites, in a cell of 48 formula units, as a film", "what_changes": "the strain", "about": "These values are gathered from the members' own records, and the series may have further members that aren't given here. A pair of members is compared in the methods that have both. The methods disagree on it if two put it in opposite orders, each by more than any stated margin, and it's otherwise too close to tell if one is within that margin. Signs are counted likewise. A percentage is null where the mean size is within the margin. Agreement between methods doesn't show that they're right.", "quantities": [{"quantity": "the wurtzite phase's gap, in eV", "methods_and_checks": ["DFT, from structures that the learned potential PET-MAD proposed. Each semilocal functional has its own relaxations, and any other method is a single point on those of r²SCAN+rVV10. A film is a bulk cell, strained from its own composition's stress-free wurtzite phase. The gap counts a defect's level. The nearest checks against measurements follow. The HSE06 gap, against AlScN, AlBN, AlYN and ZnMgO films: 12% off on 13 values (mark 10%); the changes are 39% off; 7 of 8 go the right way. This missed our marks."], "members": [{"member": "-3%", "r²SCAN+rVV10": 2.54, "r²SCAN": 2.54, "PBEsol": 2.05, "LDA": 2.28, "HSE06": 3.47}, {"member": "-2%", "r²SCAN+rVV10": 2.54, "r²SCAN": 2.54, "PBEsol": 2.05, "LDA": 2.28, "HSE06": 3.46}, {"member": "-1%", "r²SCAN+rVV10": 2.51, "r²SCAN": 2.51, "PBEsol": 2.03, "LDA": 2.27, "HSE06": 3.42}, {"member": "0%", "r²SCAN+rVV10": 2.47, "r²SCAN": 2.47, "PBEsol": 1.99, "LDA": 2.23, "HSE06": 3.37}, {"member": "1%", "r²SCAN+rVV10": 2.39, "r²SCAN": 2.38, "PBEsol": 1.92, "LDA": 2.17, "HSE06": 3.28}, {"member": "2%", "r²SCAN+rVV10": 2.24, "r²SCAN": 2.24, "PBEsol": 1.78, "LDA": 2.03, "HSE06": 3.13}, {"member": "3%", "r²SCAN+rVV10": 2.1, "r²SCAN": 2.1, "PBEsol": 1.65, "LDA": 1.89, "HSE06": 2.98}], "agreement": {"margin": 0.03, "all methods": {"on_each_member's_sign": {"agree": 7, "disagree": 0}, "on_each_pair's_order": {"agree": 18, "disagree": 0, "too_close_to_tell": 3}}, "r²SCAN against r²SCAN+rVV10": {"on_each_member's_sign": {"agree": 7, "disagree": 0}, "on_each_pair's_order": {"agree": 18, "disagree": 0, "too_close_to_tell": 3}, "mean_difference": -0.00143, "mean_absolute_difference_as_percent_of_the_mean_size": 0.1, "mean_absolute_difference_in_changes_between_members_as_percent_of_their_mean_size": 1.5}, "PBEsol against r²SCAN+rVV10": {"on_each_member's_sign": {"agree": 7, "disagree": 0}, "on_each_pair's_order": {"agree": 18, "disagree": 0, "too_close_to_tell": 3}, "mean_difference": -0.474, "mean_absolute_difference_as_percent_of_the_mean_size": 19.8, "mean_absolute_difference_in_changes_between_members_as_percent_of_their_mean_size": 9.3}, "LDA against r²SCAN+rVV10": {"on_each_member's_sign": {"agree": 7, "disagree": 0}, "on_each_pair's_order": {"agree": 18, "disagree": 0, "too_close_to_tell": 3}, "mean_difference": -0.234, "mean_absolute_difference_as_percent_of_the_mean_size": 9.8, "mean_absolute_difference_in_changes_between_members_as_percent_of_their_mean_size": 13.2}, "HSE06 against r²SCAN+rVV10": {"on_each_member's_sign": {"agree": 7, "disagree": 0}, "on_each_pair's_order": {"agree": 18, "disagree": 0, "too_close_to_tell": 3}, "mean_difference": 0.903, "mean_absolute_difference_as_percent_of_the_mean_size": 37.6, "mean_absolute_difference_in_changes_between_members_as_percent_of_their_mean_size": 11.3}}}, {"quantity": "the barrier to uniform reversal by the layered hexagonal structure, in meV per formula unit", "methods_and_checks": ["DFT, from structures that the learned potential PET-MAD proposed. Each semilocal functional has its own relaxations, and any other method is a single point on those of r²SCAN+rVV10. A film is a bulk cell, strained from its own composition's stress-free wurtzite phase. A barrier is its top over the starting state, so it leaves out the larger climb from any lower structure on the way. Barriers have no measured values. The nearest checks against measurements follow, for r²SCAN+rVV10. The steepest slope of a uniform reversal's energy against its polarisation, in stress-free cells, against alloy films' coercive fields: 4.0 times as large on 9 values (mark 50%). This missed our marks. In clamped AlScN it's 6 times. Films switch by nuclei and moving walls. That slope's relative changes, against those of coercive fields: the changes are 39% off; 12 of 14 go the right way. This met our marks."], "members": [{"member": "-3%", "r²SCAN+rVV10": 645.8, "r²SCAN": 615.1, "PBEsol": 610.4, "LDA": 651.2, "HSE06": 615.9}, {"member": "-2%", "r²SCAN+rVV10": 631.1, "r²SCAN": 604.3, "PBEsol": 600.9, "LDA": 638.3, "HSE06": 615.9}, {"member": "-1%", "r²SCAN+rVV10": 584.7, "r²SCAN": 566.7, "PBEsol": 560.2, "LDA": 593.2, "HSE06": 574.2}, {"member": "0%", "r²SCAN+rVV10": 538.9, "r²SCAN": 526.1, "PBEsol": 517.1, "LDA": 546.0, "HSE06": 532.8}, {"member": "1%", "r²SCAN+rVV10": 496.5, "r²SCAN": 488.4, "PBEsol": 476.7, "LDA": 501.8, "HSE06": 494.0}, {"member": "2%", "r²SCAN+rVV10": 456.8, "r²SCAN": 452.8, "PBEsol": 438.8, "LDA": 460.7, "HSE06": 457.8}, {"member": "3%", "r²SCAN+rVV10": 419.2, "r²SCAN": 418.6, "PBEsol": 402.8, "LDA": 421.9, "HSE06": 423.4}], "agreement": {"margin": 2.0, "all methods": {"on_each_member's_sign": {"agree": 7, "disagree": 0}, "on_each_pair's_order": {"agree": 20, "disagree": 0, "too_close_to_tell": 1}}, "r²SCAN against r²SCAN+rVV10": {"on_each_member's_sign": {"agree": 7, "disagree": 0}, "on_each_pair's_order": {"agree": 21, "disagree": 0}, "mean_difference": -14.4, "mean_absolute_difference_as_percent_of_the_mean_size": 2.7, "mean_absolute_difference_in_changes_between_members_as_percent_of_their_mean_size": 13.1}, "PBEsol against r²SCAN+rVV10": {"on_each_member's_sign": {"agree": 7, "disagree": 0}, "on_each_pair's_order": {"agree": 21, "disagree": 0}, "mean_difference": -23.7, "mean_absolute_difference_as_percent_of_the_mean_size": 4.4, "mean_absolute_difference_in_changes_between_members_as_percent_of_their_mean_size": 7.7}, "LDA against r²SCAN+rVV10": {"on_each_member's_sign": {"agree": 7, "disagree": 0}, "on_each_pair's_order": {"agree": 21, "disagree": 0}, "mean_difference": 5.73, "mean_absolute_difference_as_percent_of_the_mean_size": 1.1, "mean_absolute_difference_in_changes_between_members_as_percent_of_their_mean_size": 2.3}, "HSE06 against r²SCAN+rVV10": {"on_each_member's_sign": {"agree": 7, "disagree": 0}, "on_each_pair's_order": {"agree": 20, "disagree": 0, "too_close_to_tell": 1}, "mean_difference": -8.43, "mean_absolute_difference_as_percent_of_the_mean_size": 1.8, "mean_absolute_difference_in_changes_between_members_as_percent_of_their_mean_size": 12.8}}}, {"quantity": "the barrier on the lowest free path found, in meV per formula unit", "methods_and_checks": ["DFT, from structures that the learned potential PET-MAD proposed. Each semilocal functional has its own relaxations, and any other method is a single point on those of r²SCAN+rVV10. A film is a bulk cell, strained from its own composition's stress-free wurtzite phase. A barrier is its top over the starting state, so it leaves out the larger climb from any lower structure on the way. On a free path the rows of atoms needn't reverse in step, so its barrier depends on the cell's size. The main method is r²SCAN+rVV10. The other methods have only the saddle that is highest in the main one. Barriers have no measured values. The nearest checks against measurements follow, for r²SCAN+rVV10. The steepest slope of a uniform reversal's energy against its polarisation, in stress-free cells, against alloy films' coercive fields: 4.0 times as large on 9 values (mark 50%). This missed our marks. In clamped AlScN it's 6 times. Films switch by nuclei and moving walls. That slope's relative changes, against those of coercive fields: the changes are 39% off; 12 of 14 go the right way. This met our marks."], "members": [{"member": "-3%", "r²SCAN+rVV10": 130.6, "r²SCAN": 122.9, "PBEsol": 122.2, "LDA": 131.7, "HSE06": 119.8}, {"member": "-2%", "r²SCAN+rVV10": 126.1, "r²SCAN": 118.8, "PBEsol": 118.0, "LDA": 127.0, "HSE06": 115.9}, {"member": "-1%", "r²SCAN+rVV10": 121.1, "r²SCAN": 114.3, "PBEsol": 113.3, "LDA": 121.8, "HSE06": 111.7}, {"member": "0%", "r²SCAN+rVV10": 115.8, "r²SCAN": 109.5, "PBEsol": 108.4, "LDA": 116.3, "HSE06": 107.1}, {"member": "1%", "r²SCAN+rVV10": 110.8, "r²SCAN": 104.8, "PBEsol": 103.8, "LDA": 111.3, "HSE06": 102.3}, {"member": "2%", "r²SCAN+rVV10": 105.6, "r²SCAN": 100.1, "PBEsol": 98.9, "LDA": 105.9, "HSE06": 97.9}, {"member": "3%", "r²SCAN+rVV10": 100.5, "r²SCAN": 95.5, "PBEsol": 93.9, "LDA": 100.6, "HSE06": 93.4}], "agreement": {"margin": 2.0, "all methods": {"on_each_member's_sign": {"agree": 7, "disagree": 0}, "on_each_pair's_order": {"agree": 21, "disagree": 0}}, "r²SCAN against r²SCAN+rVV10": {"on_each_member's_sign": {"agree": 7, "disagree": 0}, "on_each_pair's_order": {"agree": 21, "disagree": 0}, "mean_difference": -6.37, "mean_absolute_difference_as_percent_of_the_mean_size": 5.5, "mean_absolute_difference_in_changes_between_members_as_percent_of_their_mean_size": 8.8}, "PBEsol against r²SCAN+rVV10": {"on_each_member's_sign": {"agree": 7, "disagree": 0}, "on_each_pair's_order": {"agree": 21, "disagree": 0}, "mean_difference": -7.43, "mean_absolute_difference_as_percent_of_the_mean_size": 6.4, "mean_absolute_difference_in_changes_between_members_as_percent_of_their_mean_size": 6.4}, "LDA against r²SCAN+rVV10": {"on_each_member's_sign": {"agree": 7, "disagree": 0}, "on_each_pair's_order": {"agree": 21, "disagree": 0}, "mean_difference": 0.586, "mean_absolute_difference_as_percent_of_the_mean_size": 0.5, "mean_absolute_difference_in_changes_between_members_as_percent_of_their_mean_size": 3.1}, "HSE06 against r²SCAN+rVV10": {"on_each_member's_sign": {"agree": 7, "disagree": 0}, "on_each_pair's_order": {"agree": 21, "disagree": 0}, "mean_difference": -8.91, "mean_absolute_difference_as_percent_of_the_mean_size": 7.7, "mean_absolute_difference_in_changes_between_members_as_percent_of_their_mean_size": 12.0}}}, {"quantity": "the polarisation that reverses by the layered hexagonal structure, in μC/cm²", "methods_and_checks": ["DFT, from structures that the learned potential PET-MAD proposed. Each semilocal functional has its own relaxations, and any other method is a single point on those of r²SCAN+rVV10. A film is a bulk cell, strained from its own composition's stress-free wurtzite phase. The nearest checks against measurements follow, for r²SCAN+rVV10. The polarisation, against the remanent one of AlScN, AlBN, AlYN, AlGdN, GaScN and ZnMgO films: 7% off on 15 values (mark 10%); the changes are 37% off; 6 of 6 go the right way. This met our marks."], "members": [{"member": "-3%", "r²SCAN+rVV10": 149.5, "r²SCAN": 148.5, "PBEsol": 149.0, "LDA": 152.4}, {"member": "-2%", "r²SCAN+rVV10": 144.9, "r²SCAN": 144.0, "PBEsol": 144.5, "LDA": 147.6}, {"member": "-1%", "r²SCAN+rVV10": 140.6, "r²SCAN": 139.8, "PBEsol": 140.2, "LDA": 143.1}, {"member": "0%", "r²SCAN+rVV10": 136.5, "r²SCAN": 135.9, "PBEsol": 136.1, "LDA": 139.0}, {"member": "1%", "r²SCAN+rVV10": 132.7, "r²SCAN": 132.2, "PBEsol": 132.4, "LDA": 135.0}, {"member": "2%", "r²SCAN+rVV10": 129.2, "r²SCAN": 128.7, "PBEsol": 128.8, "LDA": 131.3}, {"member": "3%", "r²SCAN+rVV10": 125.8, "r²SCAN": 125.5, "PBEsol": 125.5, "LDA": 127.9}], "agreement": {"margin": 0.3, "all methods": {"on_each_member's_sign": {"agree": 7, "disagree": 0}, "on_each_pair's_order": {"agree": 21, "disagree": 0}}, "r²SCAN against r²SCAN+rVV10": {"on_each_member's_sign": {"agree": 7, "disagree": 0}, "on_each_pair's_order": {"agree": 21, "disagree": 0}, "mean_difference": -0.657, "mean_absolute_difference_as_percent_of_the_mean_size": 0.5, "mean_absolute_difference_in_changes_between_members_as_percent_of_their_mean_size": 2.9}, "PBEsol against r²SCAN+rVV10": {"on_each_member's_sign": {"agree": 7, "disagree": 0}, "on_each_pair's_order": {"agree": 21, "disagree": 0}, "mean_difference": -0.386, "mean_absolute_difference_as_percent_of_the_mean_size": 0.3, "mean_absolute_difference_in_changes_between_members_as_percent_of_their_mean_size": 0.7}, "LDA against r²SCAN+rVV10": {"on_each_member's_sign": {"agree": 7, "disagree": 0}, "on_each_pair's_order": {"agree": 21, "disagree": 0}, "mean_difference": 2.44, "mean_absolute_difference_as_percent_of_the_mean_size": 1.8, "mean_absolute_difference_in_changes_between_members_as_percent_of_their_mean_size": 3.4}}}]}